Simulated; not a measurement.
{"formula": "KUTaS6", "space_group": "P312", "property": "effective masses", "method": {"name": "r²SCAN+rVV10 without spin–orbit coupling or phonons, as the bare bands' conductivity masses, averaged over each edge's carriers at 300 K", "program": "The DFT code and BoltzTraP2 26.3.1"}, "notes": ["A carrier's mass is the harmonic mean over directions.", "The distance to the next band is the least at one k-point, among the states within 0.1 eV of the edge.", "A density-of-states mass gives the effective density of states at 300 K, and can lie under the conductivity mass where a band isn't parabolic.", "Values are capped at 50 mₑ. A heavier mass is only rough, and the interpolation's noise can make it far too light.", "In reality an actinide's 5f bands are much changed by spin–orbit coupling and by correlation, which are left out, so the figures for any edge that is made of them are only a rough guide.", "The remaining notes are on the crystal's structure and ground state.", "The gap in r²SCAN+rVV10 is typically 20 to 30% too narrow, by our tests.", "With spin–orbit coupling a gap in r²SCAN+rVV10 is usually too narrow, so it needn't be nearer the real one than the gap without."], "caution": "Some of these results are doubtful; see the notes after them.", "values": {"electron_mass_mₑ": "over 50", "electron_masses_by_direction_mₑ": {"in the ab plane": 44, "along c": "over 50"}, "electron_density_of_states_mass_mₑ": 23, "effective_density_of_conduction_states_at_300_K_per_cm3": 2.8e+21, "conduction_bottom_at": "A", "distance_to_the_next_conduction_band_eV": 0.0, "hole_mass_mₑ": 1.0, "hole_masses_by_direction_mₑ": {"in the ab plane": 1.0, "along c": 1.0}, "hole_density_of_states_mass_mₑ": 1.5, "effective_density_of_valence_states_at_300_K_per_cm3": 4.7e+19, "valence_top_at": "K", "distance_to_the_next_valence_band_eV": 0.37}, "structure": {"cell": {"a": 6.481, "c": 6.747}, "sites": [["K", "1a", 0, 0, 0], ["U", "1d", "1/3", "2/3", 0.5], ["Ta", "1f", "2/3", "1/3", 0.5], ["S", "6l", 0.3883, 0.012, 0.2847]], "relaxed_in": "r²SCAN+rVV10", "starting_structure": "a calculated one from the Alexandria database"}, "ground_state": {"method": "r²SCAN+rVV10", "program": "dft", "energy_above_hull_meV_per_atom": 92, "magnetic_order": "none"}, "notes_on_the_results": {"notes": ["Electrons, whose edge lies at A: 44.3 mₑ in the ab plane and 80 along c, with a harmonic mean of 52. Their density-of-states mass, with all bands and valleys, is 23.2 mₑ. At the edge's own wavevector, the next band lies 0.26 eV higher. Among the states within 0.1 eV of the edge, that vertical distance falls to zero.", "HSE06 puts the conduction bottom at M, so the electrons' masses may differ from these."], "on_the_method": {"known_error": "We have no test on bands as narrow as its electrons', whose masses depend strongly on the functional, and whose real carriers often hop as small polarons."}}, "run_times": {"this_property": ["r²SCAN+rVV10 single point with band energies, 2 runs (9 atoms, 4×4×4 k-mesh): 13 s (bands at 1 k-point) and 21 s (bands at 40 k-points) on 4 vCPUs (Intel Xeon).", "r²SCAN+rVV10 single point with band energies, 4 runs (9 atoms, 4×4×4 k-mesh): from 13 s (bands at 90 k-points) to 33 s (bands at 320 k-points) on 16 vCPUs (Intel Xeon), summing to 95 s.", "BoltzTraP2, band interpolation and Boltzmann transport (9 atoms, 8 bands, 290 irreducible k-points): 5 s on 4 vCPUs (AMD EPYC).", "Together these used 28 vCPU-minutes."]}}